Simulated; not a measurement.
{"formula": "CsMnI2Br", "space_group": "I4cm", "property": "magnetic ground state among collinear orders", "method": {"name": "r²SCAN+U+rVV10 (U = 1.7 eV on Mn)", "program": "dft", "known_error": "On oxides and halides with a U in our tests, it told rightly whether a magnet has a net moment or is an antiferromagnet in 158 of 184, missed measured ordered moments by 0.3 μB on average, and gave an order to 10 of 11 that really have none. Its competing phases and elements may have used any of our builds. Put on one zero, their energies agreed within 0.13 meV per atom in nine of ten, but about one magnetic run in fifty ended in another state."}, "notes": ["The moments are spins alone, and a site's is that within a sphere whose radius is about 0.4 of its atom's shortest bond.", "The values with spin–orbit coupling rest on a further run, with no atom moved and the spins started along c. All the others leave it out.", "In our tests on five chlorides and bromides, the gap in r²SCAN with a U was up to 1.5 eV too narrow.", "With spin–orbit coupling a gap in r²SCAN+U+rVV10 is usually too narrow, so it needn't be nearer the real one than the gap without."], "caution": "Some of these results are doubtful; see the notes after them.", "values": {"magnetic_order": "antiferromagnetic", "kind_of_order_is_decided_in_this_method": true, "net_moment_μB_per_formula_unit": 0.0, "site_moments_μB": {"Mn": [4.42, -4.42]}, "with_spin_orbit": {"sizes_of_spin_moments_μB": {"Mn": 4.41}}, "without_it_on_the_same_k_points": {"sizes_of_spin_moments_μB": {"Mn": 4.42}}, "list_of_orders": [{"order": "the ground state's order (spins opposed in all of the Mn–Mn pairs at 5.53 Å and all at 6.18 Å)", "energy_meV_per_magnetic_atom": -14.3}, {"order": "spins opposed in all of the Mn–Mn pairs at 5.53 Å and none at 6.18 Å", "energy_meV_per_magnetic_atom": -12.9}, {"order": "spins opposed in half of the Mn–Mn pairs at 5.53 Å and all at 6.18 Å", "energy_meV_per_magnetic_atom": -11.6}, {"order": "spins opposed in half of the Mn–Mn pairs at 5.53 Å and none at 6.18 Å", "energy_meV_per_magnetic_atom": -9.9}, {"order": "parallel spins", "energy_meV_per_magnetic_atom": 0}]}, "structure": {"cell": {"a": 7.806, "c": 12.359}, "sites": [["Cs", "4b", 0.5, 0, 0], ["Mn", "4a", 0, 0, 0.2026], ["I", "8c", 0.2083, 0.7083, 0.2531], ["Br", "4a", 0, 0, -0.0004]], "relaxed_in": "r²SCAN+U+rVV10 (U = 1.7 eV on Mn)", "starting_structure": "a calculated one from the Alexandria database"}, "ground_state": {"method": "r²SCAN+U+rVV10", "program": "dft", "energy_above_hull_meV_per_atom": 59}, "notes_on_the_results": {"notes": ["By their coarse meshes of k-points, the list's energies can be several meV off.", "Spins are opposed in all of the Mn–Mn pairs at 5.52 Å and in all at 6.18 Å. The spins form alternating (101) layers, 3.3 Å apart. The pairs that I bridges at over 140° are Mn–I–Mn at 5.52 Å (149°), all opposed.", "This is the lowest state found from 12 collinear starts. The list's distances and energies, per Mn, are from rougher runs with fewer k-points, on the structure relaxed from parallel spins. With the two compared states relaxed and with the full k-points, this state lies 14.4 meV per Mn below parallel spins. The list leaves out further states, from −9.4 up."]}}